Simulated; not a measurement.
{"formula": "K2GaB5O10·4H2O", "space_group": "C222_1", "property": "lattice thermal conductivity", "of": {"temperature_K": 300}, "method": {"name": "harmonic phonons by finite displacements in r²SCAN", "program": "Our DFT code for the forces and phonopy 4.13 for the interpolation, with our own scripts for the force constants and sums", "known_error": "In our tests of r²SCAN, 11 of 136 crystals with a measured structure had an imaginary mode, and in 7 crystals whose lowest mode was at 20i to 73i cm⁻¹, VASP's lay within 9 cm⁻¹ of it."}, "notes": ["Wavevectors q are in the reciprocal axes of the conventional cell.", "The remaining notes are on the crystal's structure and ground state.", "The gap in r²SCAN is typically 20 to 30% too narrow, by our tests."], "caution": "Some of these results are doubtful; see the notes after them.", "structure": {"cell": {"a": 10.055, "b": 9.466, "c": 13.74}, "sites": [["K", "8c", 0.2284, 0.1633, 0.3908], ["Ga", "4b", 0, 0.8777, 0.25], ["H", "8c", -0.012, 0.0621, 0.5363], ["H", "8c", 0.0434, 0.4049, 0.2031], ["H", "8c", 0.055, 0.3721, 0.0417], ["H", "8c", 0.159, 0.2992, 0.1097], ["B", "4a", 0.314, 0, 0], ["B", "8c", 0.0949, 0.3199, 0.6155], ["B", "8c", 0.2261, 0.0265, 0.1696], ["O", "4a", 0.9534, 0, 0], ["O", "4b", 0, 0.3442, 0.25], ["O", "8c", -0.0008, 0.2257, 0.6372], ["O", "8c", 0.0988, 0.3795, 0.5249], ["O", "8c", 0.14, 0.386, 0.0756], ["O", "8c", 0.147, 0.0096, 0.7556], ["O", "8c", 0.1901, 0.3566, 0.6848], ["O", "8c", 0.2307, 0.0414, 0.9177]], "relaxed_in": "r²SCAN", "starting_structure": "a measured one from the Crystallography Open Database"}, "values": {"conductivity_W_per_m_K": null}, "ground_state": {"method": "r²SCAN", "program": "our DFT code", "energy_above_hull_meV_per_atom": 20, "magnetic_order": "none"}, "notes_on_the_results": {"notes": ["No conductivity was calculated, since the Boltzmann equation needs every phonon to be real.", "There are imaginary modes at 6 of the 6 wavevectors that were calculated. The lowest calculated mode is 94i cm⁻¹ at the zone-boundary point q = (1, 0, 0). It has 51% of its kinetic energy on H and 47% on O. H moves furthest. So the crystal would distort at 0 K, unless zero-point motion prevents it. Heat can make such a structure stable, which harmonic phonons can't show.", "The remaining notes are on the crystal's structure and ground state.", "The crystal's relaxation moved far from the starting structure.", "Its cell's b ends 9% shorter than in the measured structure from which it began, which is beyond the usual error."]}, "run_times": {"this_property": ["Our DFT code, r²SCAN single point, 412 runs: from 20 s (60 atoms, 32 k-points) to 2.9 min (120 atoms, 16 k-points) on 16 vCPUs, summing to 5.9 h.", "Our DFT code, r²SCAN DFPT permittivity and Born charges with their ground state (60 atoms, 16 k-points, further k-points of its own for the field's response): 48 s on 16 vCPUs (Intel Xeon).", "phonopy, phonon spectrum and thermal properties from given force constants (60 atoms): 21 s on 4 vCPUs (AMD EPYC).", "phonopy, phonon density of states from given force constants (60 atoms): 7 s on 4 vCPUs (AMD EPYC).", "Together these used 94 vCPU-hours."]}}